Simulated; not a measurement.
{"formula": "Ga4TiO8", "space_group": "C2/m", "property": "point defect", "of": {"defect": "interstitial O"}, "method": {"name": "HSE06 supercell at one k-point, with the atoms held where r²SCAN left them after a search in PBEsol, and corrected for its size", "program": "VASP 6.6.1, with our DFT code for the band gap and the permittivities, and pydefect 0.10.1 for the correction"}, "notes": ["Charges from +4 to −2 were calculated, in a supercell of 65 atoms whose images lie 9.5 Å apart. There, at one mean-value k-point, away from Γ, VASP relaxed 25 defect structures with PBEsol, and then, with r²SCAN, the best at each charge that the defect held. A relaxation stops, often at its first step in the second functional, once it is predicted to gain under 4 meV more in the first or 8 meV in the second, and that gain is counted. One that runs out of steps may have up to 50 meV left. The size correction (after Kumagai and Oba) uses a static permittivity of 10 to 79 by axis.", "Only its likeliest places were calculated, so a lower one may have been missed.", "The remaining notes are on the crystal's structure and ground state.", "The gap in r²SCAN is typically 20 to 30% too narrow, by our tests."], "caution": "Some of these results are doubtful; see the notes after them.", "structure": {"cell": {"a": 12.234, "b": 3.023, "c": 9.495, "beta": 124.29}, "sites": [["Ga", "4i", 0.2402, 0, 0.6362], ["Ga", "4i", 0.4642, 0, 0.2877], ["Ti", "2a", 0, 0, 0], ["O", "4i", 0.1076, 0, 0.6891], ["O", "4i", 0.1657, 0, 0.2202], ["O", "4i", 0.3547, 0, 0.5406], ["O", "4i", 0.4428, 0, 0.0794]], "relaxed_in": "r²SCAN", "starting_structure": "a calculated one from the Materials Project"}, "values": {"stable_charges": null, "transition_levels": null}, "ground_state": {"method": "r²SCAN", "program": "our DFT code", "energy_above_hull_meV_per_atom": 5, "magnetic_order": "none"}, "notes_on_the_results": {"notes": ["VASP then ran HSE06 on seven of the defect's structures and on the perfect cell, with the atoms held. Those are the states that were stable in r²SCAN or might become so, and the hybrid hasn't tested any other charge. The valence-band top is the perfect cell's highest level, moved by r²SCAN's step from its k-point to the true top, and the gap of 4.3 eV is HSE06's by our DFT code.", "Its levels in HSE06 aren't settled, since not every run finished soundly.", "Counting from the valence-band top, the study from r²SCAN's energies, in the same gap, has (+2/+1) at 1.21 eV; (+1/0) at 1.54 eV; (0/−2) at 2.32 eV.", "These further numbers aren't settled. By HSE06's own states, at +3, +2, +1, 0, −1 and −2, (+2/+1) lies 1.39 eV above the valence-band top, (+1/0) lies 1.52 eV above the valence-band top and (0/−2) lies 1.80 eV below the conduction-band bottom."], "on_the_method": {"known_error": "This sort of defect wasn't checked systematically, but donors' levels deeper than 0.1 eV were 0.3 eV from measured ones on average, and anion vacancies' 0.5 eV."}}, "run_times": {"this_property": ["Our DFT code, r²SCAN single point (13 atoms, 81 k-points): 9 s on 4 vCPUs (AMD EPYC).", "Our DFT code, HSE06 single point with band energies (13 atoms, 81 k-points, bands at 1 k-point): 51 s on 16 vCPUs (AMD EPYC).", "Our DFT code, r²SCAN single point with band energies (13 atoms, 135 k-points, bands at 4 k-points): 10 s on 4 vCPUs (AMD EPYC).", "Our DFT code, r²SCAN DFPT Γ-point phonons, permittivity and Born charges with their ground state (13 atoms, 81 k-points, further k-points of its own for the field's response): 31 s on 16 vCPUs (AMD EPYC).", "Our DFT code, r²SCAN DFPT Γ-point phonons with their ground state (13 atoms, 240 k-points): 30 s on 16 vCPUs (AMD EPYC).", "pydefect, finite-size charge corrections, 32 runs: 2 to 3 s each on 4 vCPUs (AMD EPYC), summing to 87 s.", "Its runs, timed or not, include those on the perfect crystal, and the semilocal search for the defect's structures."]}}